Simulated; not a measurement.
{"formula": "Zr6AgIn", "space_group": "Pm-3", "property": "Bader charges", "method": {"name": "r²SCAN, with Bader's analysis of the density", "program": "our DFT code", "known_error": "In our tests on over 100 crystals, our DFT code's and VASP's mean charges of an element differed by 0.01 e in the median, and by about 0.3 e at most, in perchlorates, where our DFT code's match a calculation with all the electrons."}, "notes": ["A Bader charge is not an oxidation state: in a salt it's usually smaller, and in an alloy it also counts how the atoms share the space.", "Our own script averages the atoms' charges, and gives any maximum of the density on a bond between two like atoms of a non-metal or metalloid to those atoms.", "Electrons between the atoms, as in an electride, count as an atom's unless the density has a maximum there."], "structure": {"cell": {"a": 5.588}, "sites": [["Zr", "6f", 0.247, 0, 0.5], ["Ag", "1a", 0, 0, 0], ["In", "1b", 0.5, 0.5, 0.5]], "relaxed_in": "r²SCAN", "starting_structure": "a calculated one from the Alexandria database"}, "values": {"mean_charges_e": {"Zr": 0.57, "Ag": -1.83, "In": -1.61}, "mean_basin_volumes_Å3": {"Zr": 19.7, "Ag": 27.4, "In": 28.7}}, "ground_state": {"method": "r²SCAN", "program": "our DFT code", "energy_above_hull_meV_per_atom": 31, "magnetic_order": "none"}, "run_times": {"this_property": ["Our DFT code, r²SCAN single point with Bader charges (8 atoms, 500 k-points): 14 s on 4 vCPUs (AMD EPYC)."]}}